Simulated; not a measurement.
{"material": "amorphous Al₇₄B₁₂Ti₉Ca₅ oxide", "family": "silicate glasses and oxynitrides", "design": {"base": "Al", "second": "B", "second_percent": 12, "third": "Ca", "third_percent": 5, "fourth": "Ti", "fourth_percent": 9, "nitrogen": 0}, "nominal_atomic_percent": {"Al": 29.37, "B": 4.76, "Ca": 1.98, "O": 60.32, "Ti": 3.57}, "method": "One cell of this glass, which learned potentials quenched from the melt and DFT then relaxed. One cell's values scatter about the glass's. Springs kept the hot anions from pairing. So fast a quench leaves more disorder than a real glass has, and the composition may really crystallise or unmix. VASP then calculated the cells in r²SCAN+rVV10 at one k-point, without spin. A cell counts as relaxed if no force is over 0.15 eV/Å. A learned potential proposes how the ions follow a strain or a field, and directions in which it slides are pinned. That can leave one cell's modulus a fifth too high. The moduli are Voigt's averages, an upper bound. Neighbours are counted within 1.32 times the cation's usual distance to its three nearest anions, and their means are over the cations. The mean bond length averages each kind of bond's median. The formation energy is from the elements' crystals and molecules, whose runs had their own cutoff and k-meshes, with no correction. The electrons' responses are plain r²SCAN's. The spectrum is of independent electrons on a finer mesh, with the empty bands raised by HSE06's shift. Tauc's line is fitted where α is 30,000 to 200,000 per cm, and no gap is given where it ends well below the cells' lowest transitions. The index is at 633 nm, from ε∞ in a finite field, with that spectrum's dispersion.", "check_against_measurements": {"summary": "Against measurements on dense films and bulk glasses of oxides and oxynitrides, this method's mean error, and its root-mean-square error in a change, were: density 1% low and 5% (45 cases); Young's modulus 18% low and 21% (29 cases); index 1% high and 3% (34 cases); dielectric constant κ 3% low and 37% (76 cases); Tauc gap 13% low and 23% (31 cases, and 1 with no value). Over amorphous materials of all sorts, they were 1% high and 2% for 50 bond lengths, and 1% high and 13% for 53 coordination numbers. No formation energy or thermal conductivity was compared.", "properties": {"density": {"bar": "met", "least_change_taken_as_resolved": "12%"}, "Young's modulus": {"bar": "missed, with an error in a change of 21% (23% among films), against a bar of 11% and 64% for predicting no change", "least_change_taken_as_resolved": "26%"}, "refractive index": {"bar": "missed, with an error in a change of 4.1% among films, against a bar of 3.5% and 19% for predicting no change", "least_change_taken_as_resolved": "7%"}, "dielectric constant κ": {"bar": "missed, with an error in a change of 37% (45% among films), against a bar of 15% and 90% for predicting no change", "least_change_taken_as_resolved": "45%"}, "Tauc gap": {"bar": "missed, with an error in a change of 23%, against a bar of 9% and 39% for predicting no change", "least_change_taken_as_resolved": "26%"}, "mean bond length": {"bar": "missed, with an error in a change of 2.7% among films, against a bar of 2% and 22% for predicting no change", "least_change_taken_as_resolved": "4%"}, "mean coordination number": {"bar": "missed, with an error in a change of 13% (15% among films), against a bar of 10% and 69% for predicting no change", "least_change_taken_as_resolved": "17%"}}}, "atoms_in_the_cell": {"Al": 29, "B": 5, "Ca": 2, "O": 61, "Ti": 4}, "density_g_per_cm3": 3.128, "youngs_modulus_gpa": 127.616, "mean_coordination": 4.625, "mean_bond_length_angstrom": 1.838, "formation_energy_ev_per_atom": -3.155, "static_dielectric_constant": 8.511, "refractive_index": 1.733, "tauc_gap_ev": 4.086, "bulk_modulus_gpa": 96.707, "shear_modulus_gpa": 49.848, "electronic_dielectric_constant": 2.941, "hse06_gap_between_levels_at_gamma_ev": 4.69, "failures": [], "structure_from_the_learned_potential": {"cubic_cell_side_angstrom": 10.367, "positions_angstrom": {"Al": [[7.804, 7.741, 2.382], [0.411, 0.49, 4.732], [4.144, 1.799, 1.296], [4.746, 9.479, 9.937], [5.66, 3.178, 8.832], [9.792, 5.622, 6.151], [8.833, 0.156, 6.408], [2.337, 3.682, 6.162], [5.952, 5.945, 8.031], [9.795, 7.025, 9.716], [0.555, 4.61, 3.64], [2.521, 6.721, 4.861], [2.908, 9.749, 5.616], [5.579, 3.752, 2.798], [9.891, 9.723, 9.35], [5.393, 3.06, 6.019], [0.436, 1.878, 9.633], [7.075, 8.209, 10.14], [3.698, 5.59, 2.278], [2.222, 9.459, 8.653], [7.606, 0.862, 9.357], [7.488, 7.84, 6.835], [1.392, 6.892, 1.763], [2.938, 3.831, 9.871], [0.437, 8.126, 6.724], [6.872, 5.192, 0.878], [2.897, 2.49, 3.783], [3.777, 6.966, 10.264], [6.056, 0.161, 5.414]], "B": [[10.306, 9.018, 2.597], [10.055, 4.603, 0.967], [4.397, 0.733, 7.568], [3.447, 5.429, 7.596], [0.552, 3.104, 7.358]], "Ca": [[8.208, 3.155, 4.686], [2.745, 9.622, 2.467]], "O": [[4.483, 0.009, 6.337], [0.21, 5.953, 0.707], [4.436, 2.86, 10.197], [3.719, 3.857, 2.786], [7.04, 7.335, 8.484], [3.815, 0.1, 8.625], [1.584, 2.288, 7.1], [8.041, 1.344, 2.839], [6.546, 4.811, 9.505], [2.99, 4.267, 8.149], [6.564, 1.803, 5.592], [6.145, 6.741, 6.309], [3.134, 7.249, 1.664], [8.344, 4.493, 6.783], [9.309, 8.235, 3.023], [10.243, 9.581, 5.899], [0.809, 8.521, 1.61], [9.458, 1.468, 5.407], [9.127, 3.952, 0.194], [7.753, 6.687, 0.923], [4.62, 0.079, 1.056], [8.9, 8.514, 10.135], [9.11, 7.277, 6.581], [5.736, 10.011, 3.803], [9.96, 2.782, 8.295], [7.063, 9.123, 1.548], [4.101, 6.249, 3.995], [2.836, 8.439, 4.497], [3.78, 2.879, 5.37], [3.059, 8.523, 9.82], [2.171, 0.742, 4.779], [4.177, 6.335, 8.373], [9.515, 5.018, 4.516], [5.586, 4.276, 7.339], [0.978, 6.737, 5.794], [1.564, 2.942, 10.286], [9.366, 5.694, 8.736], [6.935, 1.463, 0.594], [7.301, 3.815, 1.984], [6.453, 9.841, 9.352], [1.642, 5.977, 3.264], [0.626, 4.345, 6.771], [3.156, 5.504, 6.252], [2.756, 1.513, 2.307], [1.056, 0.247, 9.287], [10.355, 3.969, 2.119], [8.793, 0.101, 8.16], [5.392, 2.024, 2.554], [5.333, 7.789, 0.008], [7.332, 9.515, 6.152], [7.3, 2.481, 8.686], [5.441, 5.359, 1.886], [9.336, 1.113, 0.027], [6.047, 4.205, 4.522], [4.922, 1.954, 7.639], [0.309, 10.211, 3.11], [1.558, 3.462, 4.47], [6.938, 7.006, 3.69], [0.433, 8.193, 8.638], [3.174, 5.322, 0.375], [2.116, 9.016, 6.985]], "Ti": [[5.799, 6.093, 4.612], [6.4, 0.331, 2.277], [8.505, 4.121, 8.509], [8.318, 2.3, 1.361]]}}, "structure_relaxed_by_dft": {"cubic_cell_side_angstrom": 10.343, "positions_angstrom": {"Al": [[7.79, 7.717, 2.386], [0.428, 0.515, 4.723], [4.128, 1.799, 1.29], [4.731, 9.453, 9.908], [5.643, 3.177, 8.814], [9.765, 5.618, 6.139], [8.816, 0.177, 6.386], [2.335, 3.67, 6.158], [5.943, 5.94, 8.017], [9.784, 7.005, 9.683], [0.554, 4.595, 3.631], [2.519, 6.703, 4.846], [2.921, 9.722, 5.603], [5.558, 3.744, 2.798], [9.868, 9.704, 9.337], [5.388, 3.056, 6.005], [0.424, 1.873, 9.606], [7.066, 8.185, 10.121], [3.691, 5.572, 2.277], [2.202, 9.421, 8.639], [7.582, 0.858, 9.329], [7.471, 7.835, 6.823], [1.406, 6.871, 1.749], [2.905, 3.828, 9.846], [0.44, 8.115, 6.698], [6.877, 5.161, 0.882], [2.886, 2.47, 3.778], [3.774, 6.948, 10.249], [6.044, 0.158, 5.392]], "B": [[10.285, 9.013, 2.602], [10.033, 4.589, 0.959], [4.391, 0.729, 7.555], [3.436, 5.422, 7.576], [0.535, 3.074, 7.321]], "Ca": [[8.191, 3.159, 4.652], [2.767, 9.59, 2.464]], "O": [[4.483, 0.006, 6.323], [0.214, 5.94, 0.7], [4.41, 2.865, 10.172], [3.703, 3.844, 2.789], [7.045, 7.313, 8.472], [3.798, 0.098, 8.609], [1.577, 2.263, 7.079], [8.01, 1.315, 2.839], [6.536, 4.8, 9.484], [2.962, 4.257, 8.122], [6.558, 1.798, 5.575], [6.125, 6.747, 6.308], [3.15, 7.237, 1.674], [8.308, 4.491, 6.762], [9.283, 8.23, 3.032], [10.225, 9.573, 5.874], [0.821, 8.501, 1.623], [9.451, 1.495, 5.398], [9.081, 3.947, 0.199], [7.74, 6.666, 0.93], [4.621, 0.083, 1.049], [8.885, 8.489, 10.112], [9.09, 7.271, 6.568], [5.684, 9.975, 3.791], [9.92, 2.766, 8.27], [7.051, 9.095, 1.543], [4.097, 6.228, 3.982], [2.835, 8.416, 4.485], [3.774, 2.875, 5.36], [3.05, 8.501, 9.811], [2.193, 0.744, 4.764], [4.168, 6.322, 8.364], [9.489, 5.023, 4.498], [5.565, 4.276, 7.321], [0.979, 6.718, 5.783], [1.525, 2.958, 10.272], [9.38, 5.668, 8.699], [6.909, 1.461, 0.594], [7.29, 3.795, 2.005], [6.435, 9.819, 9.326], [1.647, 5.954, 3.252], [0.614, 4.322, 6.739], [3.153, 5.501, 6.229], [2.741, 1.506, 2.292], [1.056, 0.251, 9.275], [10.332, 3.958, 2.113], [8.775, 0.1, 8.137], [5.376, 2.017, 2.549], [5.327, 7.771, 0.01], [7.323, 9.5, 6.127], [7.28, 2.478, 8.67], [5.422, 5.323, 1.851], [9.306, 1.103, 0.024], [6.029, 4.193, 4.519], [4.918, 1.953, 7.627], [0.306, 10.217, 3.103], [1.546, 3.441, 4.462], [6.913, 6.973, 3.678], [0.448, 8.177, 8.614], [3.133, 5.318, 0.374], [2.118, 8.998, 6.966]], "Ti": [[5.779, 6.078, 4.622], [6.37, 0.319, 2.271], [8.483, 4.113, 8.487], [8.295, 2.279, 1.364]]}}, "run_times": ["melt and quench on the learned potential PET-MAD-S 1.6 (with VASP's single points, to correct its pressure), 6 runs (98 to 101 atoms): 5,661 to 6,335 s each on 4 vCPUs (AMD EPYC).", "r²SCAN+rVV10 relaxation in VASP, 6 runs (98 to 101 atoms): 235 to 628 s each on 16 vCPUs (AMD EPYC, Intel Xeon).", "r²SCAN response to a field in VASP, 4 runs (98 to 101 atoms): 708 to 2,012 s each on 16 vCPUs (AMD EPYC, Intel Xeon).", "r²SCAN+rVV10 force constants in VASP, 4 runs (98 to 101 atoms): 429 to 602 s each on 16 vCPUs (AMD EPYC, Intel Xeon).", "r²SCAN+rVV10 elastic constants in VASP, 6 runs (98 to 101 atoms): 817 to 1,537 s each on 16 vCPUs (AMD EPYC, Intel Xeon).", "HSE06 levels in VASP, 4 runs (98 to 101 atoms): 142 to 183 s each on 16 vCPUs (AMD EPYC, Intel Xeon).", "r²SCAN optical spectrum in VASP, 4 runs (98 to 101 atoms): 524 to 759 s each on 16 vCPUs (AMD EPYC, Intel Xeon)."]}